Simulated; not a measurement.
{"formula": "HgF2", "space_group": "Fm-3m", "property": "relaxed structure and ground state", "method": {"name": "BLYP", "program": "dft", "in_general": "The crystal is relaxed with density functional theory in a plane-wave PAW code, using BLYP, a GGA functional, with spin. DFT starts from a learned potential's guess (PET-MAD or PET-OMat) where that lies near the starting structure, and from the starting structure too where the guess goes far. A few collinear magnetic orders are tried wherever a moment survives, and the relaxation keeps the starting symmetry unless such an order lowers it. All this is at 0 K, for perfectly ordered crystals, without zero-point energy, spin–orbit coupling, a Hubbard U or long-range dispersion forces."}, "structure": {"cell": {"a": 5.709}, "sites": [["Hg", "4a", 0, 0, 0], ["F", "8c", 0.25, 0.25, 0.25]], "relaxed_in": "BLYP", "starting_structure": "a measured one from the Crystallography Open Database", "before_relaxation": {"space_group": "Fm-3m", "cell": {"a": 5.54}, "sites": [["Hg", "4a", 0, 0, 0], ["F", "8c", 0.25, 0.25, 0.25]]}}, "values": {"volume_Å3_per_atom": 15.5, "density_g_per_cm3": 8.52, "formation_energy_eV_per_atom": -1.313, "band_gap_eV": 0.92, "least_direct_gap_eV": 0.92, "magnetic_order": "none"}, "measured": ["Measured at an unlisted temperature: a = 5.540 Å (Ebert and Woitinek, Zeitschrift für anorganische und allgemeine Chemie, 1933; COD 1010580). Cells that old were often given in kX units, and so may be 0.2% too short. The relaxed volume is 9.4% larger."], "notes_on_the_results": {"notes": ["Relaxed HgF₂: space group Fm-3m, 3 atoms in the primitive cell, 15.50 Å³ per atom, 8.52 g/cm³", "Neighbours: Hg has 8 F at 2.47 Å [HgF₈ cube]. F has 4 Hg at 2.47 Å.", "Formation energy: −1.313 eV per atom, from solid Hg (space group R-3m) and F₂ molecules.", "Magnetism: no moments survive from a start with parallel spins.", "Band gap (BLYP): 0.92 eV, direct, at Γ."]}, "run_times": {"this_calculation": ["BLYP single point, 2 runs (3 atoms): 1 s (6×6×6 k-mesh, spin-polarised) and 1 s (1,024 k-points) on 4 vCPUs.", "BLYP relaxation, 2 runs (3 atoms): 3 s (9×9×9 k-mesh, 2 steps) and 5 s (432 k-points, 7 steps) on 4 vCPUs (Intel Xeon).", "BLYP single point with band energies, 2 runs (3 atoms, 8×8×8 k-mesh): 1 s (bands at 96 k-points) and 1 s (bands at 15 k-points) on 4 vCPUs.", "Together these used 48 vCPU-seconds."]}}